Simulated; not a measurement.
{"formula": "Ra2CdAs2", "space_group": "Cmc2_1", "property": "spin–orbit splittings at the band edges", "method": {"name": "r²SCAN with spin–orbit coupling", "program": "dft", "known_error": "In our tests on 11 semiconductors with no atom heavier than tellurium, r²SCAN's split-off energies were typically 5% under the measured ones (in Carrier and Wei, arXiv:cond-mat/0403409), while its gaps are usually too narrow, and its spin splittings have had only one test against measurement (Sakano et al., arXiv:1205.3005)."}, "notes": ["The bands, and so the gap, were made self-consistent with spin–orbit coupling, with no atom moved.", "The remaining notes are on the crystal's structure and ground state.", "Nearly all the compounds of Ra from which the hull is built are copies of like elements' compounds, so a missing competing phase is likelier than usual."], "caution": "The crystal's structure or ground state is in some doubt; see the notes after the results.", "values": {"r²SCAN_gap_without_the_coupling_eV": 0.51, "r²SCAN_gap_with_the_coupling_eV": 0.45, "valence_top_at": "Γ", "conduction_bottom_at": "Γ", "valence_spin_splitting_meV": 3, "valence_spin_splitting_coefficient_α_eV_Å": 0.33, "conduction_spin_splitting_meV": 2, "conduction_spin_splitting_coefficient_α_eV_Å": 0.31}, "structure": {"cell": {"a": 4.677, "b": 17.753, "c": 8.344}, "sites": [["Ra", "4a", 0, 0.0402, 0], ["Ra", "4a", 0, 0.2043, 0.3337], ["Cd", "4a", 0, 0.4064, 0.1445], ["As", "4a", 0, 0.169, 0.7199], ["As", "4a", 0, 0.441, 0.8028]], "relaxed_in": "r²SCAN+rVV10", "starting_structure": "a guess, made by putting other elements into another crystal's structure, with its cell estimated from like compounds, by learned potentials and a fit to DFT's volumes"}, "ground_state": {"method": "r²SCAN+rVV10", "program": "dft", "energy_above_hull_meV_per_atom": 0, "magnetic_order": "none"}, "notes_on_the_results": {"notes": ["Without the coupling, the valence edge at Γ has three levels within 213 meV. With it, the second pair of levels there lies 195 meV lower than the first, and the third 357 meV lower. The closest fit to one threefold level has a split-off energy of 214 meV. That doesn't count as a value, since the fit misses one of the levels by 22 meV.", "Without the coupling, the conduction edge isn't a threefold level that lies clear of the other bands, so it gets no split-off energy.", "Spins at the valence edge: the band's two branches lie 2.6 meV apart. The edge lies 0.007 Å⁻¹ from Γ, where time reversal makes them meet, and under 1 meV higher than the band there. Near Γ they part by 2αk, with a linear coefficient α of 0.33 eV Å along [1 0 0], 0.17 along [0 1 0], and next to nothing at right angles to both. The edge's offset is partly in a direction with less splitting, and parts the levels only as 0.004 Å⁻¹ would at the largest α. The spins mix Rashba's pattern with Dresselhaus's. Their component along any one axis makes up at most 87% of their squared length, with each direction of k weighted by its splitting squared. But the spin–orbit field that splits the branches keeps less to one axis than the spins do, since they follow it more fully along some axes than along others. The field's share, which is the largest α² over the sum of α² along α's three principal axes, is 78%, and counts as the overall share. Rashba's pattern makes up 83% of the spins' squared length, with the same weights.", "Spins at the conduction edge: the band's two branches lie 2.2 meV apart. The edge lies 0.004 Å⁻¹ from Γ, where time reversal makes them meet, and under 1 meV lower than the band there. Near Γ they part by 2αk, with a linear coefficient α of 0.31 eV Å along [1 0 0], 0.07 along [0 1 0], and next to nothing at right angles to both. The spins keep mostly to one axis, along [0 1 0]. Their component along it makes up 95% of their squared length, with each direction of k weighted by its splitting squared. Rashba's pattern makes up 28% of the spins' squared length, with the same weights.", "The remaining notes are on the crystal's structure and ground state.", "In r²SCAN+rVV10, a gap as narrow as this crystal's is often half the real one, or less."]}, "run_times": {"this_property": ["r²SCAN single point, 2 runs (10 atoms): 43 s (36 k-points) and 97 s (144 k-points) on 4 vCPUs (Intel Xeon).", "r²SCAN single point with band energies (10 atoms, 80 k-points, bands at 102 k-points): 87 s on 16 vCPUs (Intel Xeon).", "r²SCAN single point with band energies (10 atoms, 80 k-points, bands at 4 k-points): 75 s on 4 vCPUs (Intel Xeon).", "r²SCAN+SOC single point with band energies (10 atoms, 48 k-points, with a search for the band edges over many further k-points): 8.0 min on 16 vCPUs (Intel Xeon).", "Together these used 2.8 vCPU-hours."]}}